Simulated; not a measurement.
{"formula": "Cs4PbSn3Cl12", "space_group": "Im-3m", "property": "electric field gradients and quadrupole couplings", "method": {"name": "r²SCAN+rVV10", "program": "dft", "known_error": "In our tests on 74 crystals, 83 quadrupole couplings of various elements lay typically 10% from the measured ones, and within 25% four times in five, though small ones can be far off."}, "notes": ["The gradients are for atoms at rest. Vzz is the tensor's principal value of largest size. A coupling is the size of eQVzz/h, for the isotope's tabulated quadrupole moment Q (Stone, IAEA, INDC(NDS)-0833, 2021). A site's number counts its element's sites in the structure's order.", "Spin–orbit coupling is left out, which can move the gradients at and beside Pb and Sn. In our tests it moved some heavy elements' by next to nothing, and Bi's in Bi₂Se₃ by over half.", "The remaining notes are on the crystal's structure and ground state.", "Without spin–orbit coupling, the gap in r²SCAN+rVV10 of a compound of Pb, Bi or Po can be far wider than the real one, as it is in PbTe and Bi₂Te₃.", "With spin–orbit coupling a gap in r²SCAN+rVV10 is usually too narrow, so it needn't be nearer the real one than the gap without."], "values": {"sites": {"Cs": {"Vzz_1e21_V_per_m2": 0.36, "asymmetry": 0.0, "isotope": "133Cs", "quadrupole_coupling_size_MHz": 0.03, "highest_NQR_line_MHz": 0.006}, "Pb": {"Vzz_1e21_V_per_m2": 0.0}, "Sn": {"Vzz_1e21_V_per_m2": 0.094, "asymmetry": 0.0}, "Cl1": {"Vzz_1e21_V_per_m2": 9.66, "asymmetry": 0.0, "Vzz_axis": "along ⟨100⟩ (towards a neighbouring Sn)", "isotope": "35Cl", "quadrupole_coupling_size_MHz": 19.1, "highest_NQR_line_MHz": 9.54}, "Cl2": {"Vzz_1e21_V_per_m2": 8.62, "asymmetry": 0.0, "Vzz_axis": "along ⟨100⟩ (along its bonds to Pb and Sn)", "isotope": "35Cl", "quadrupole_coupling_size_MHz": 17.0, "highest_NQR_line_MHz": 8.51}}}, "structure": {"cell": {"a": 11.097}, "sites": [["Cs", "8c", 0.25, 0.25, 0.25], ["Pb", "2a", 0, 0, 0], ["Sn", "6b", 0, 0.5, 0.5], ["Cl", "12d", 0.25, 0, 0.5], ["Cl", "12e", 0.2529, 0, 0]], "relaxed_in": "r²SCAN+rVV10", "starting_structure": "a calculated one from the Alexandria database"}, "ground_state": {"method": "r²SCAN+rVV10", "program": "dft", "energy_above_hull_meV_per_atom": 28, "magnetic_order": "none"}, "notes_on_the_results": {"notes": ["By Löwdin's projections, Cl1's p orbital along the axis of Vzz holds 1.68 electrons, and the two across it 1.89 each on average; Cl2's p orbital along the axis of Vzz holds 1.69 electrons, and the two across it 1.89 each on average. These counts move charge from anions to cations, so they compare only between sites with like neighbours, and to about 0.03 electron. In our tests such counts followed large changes of a gradient, but not always those of about 10%."]}, "run_times": {"this_property": ["r²SCAN+rVV10 single point with electric field gradients (20 atoms, 4×4×4 k-mesh): 40 s on 4 vCPUs (Intel Xeon).", "r²SCAN+rVV10 single point (20 atoms, 4×4×4 k-mesh): 71 s on 4 vCPUs (Intel Xeon).", "Together these used 7.4 vCPU-minutes."]}}